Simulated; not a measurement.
{"formula": "Lu2Ti1.8Sn0.2O7", "space_group": "Fd-3m", "property": "random alloy", "of": {"alloy": "Lu2(Ti1-xSnx)2O7", "x": 0.1}, "method": {"name": "r²SCAN on a special quasirandom cell of 110 atoms, at 0 K and without the entropy of mixing; the gap is HSE06's without spin–orbit coupling, self-consistent on one k-point, plus what a dense mesh adds in the end members, and with degenerate band edges averaged", "program": "The DFT code, and icet 4.0 for the arrangement"}, "notes": ["The gap with spin–orbit coupling is HSE06's, less the 0.02 eV that the coupling takes from the end members' gaps in r²SCAN, in proportion.", "In our tests two codes' mixing energies differed by up to 1.3 meV per atom, which here would be 0.08 eV in the interaction parameter.", "The cell holds only 2 Sn atoms, so it is a rough stand-in for a random alloy.", "The distances are means over each shared site's 6 nearest atoms in the structure that is given, and leave out any bond that the cell has formed since."], "caution": "Some of these results are doubtful; see the notes after them.", "values": {"band_gap_eV": 4.58, "band_gap_with_spin_orbit_eV": 4.56, "gap_type": "indirect", "valence_top_at": "X", "conduction_bottom_at": "Γ", "least_direct_gap_eV": 4.66, "bowing_at_this_x_eV": null, "end_members_gaps_in_this_structure_eV": {"Lu2Ti2O7": 4.32, "Lu2Sn2O7": 4.42}, "mixing_energy_meV_per_atom": 0.9, "interaction_parameter_eV_per_shared_site": 0.053, "formation_energy_eV_per_atom": -3.516, "density_g_per_cm3": 7.48, "volume_Å3_per_atom": 11.55, "volume_above_vegards_law_percent": 0.7, "mean_lengths_of_the_given_structures_bonds_Å": {"Ti–O": 1.95, "Sn–O": 2.04}}, "structure": {"origin_choice": 2, "cell": {"a": 10.053}, "sites": [["Lu", "16c", 0, 0, 0], [{"Ti": 0.9, "Sn": 0.1}, "16d", 0.5, 0.5, 0.5], ["O", "8a", 0.125, 0.125, 0.125], ["O", "48f", 0.4184, 0.125, 0.125]], "relaxed_in": "r²SCAN", "starting_structure": "one between the relaxed Lu2Ti2O7 and Lu2Sn2O7, both begun in the structure of Lu2Ti2O7, which is a calculated one from the Materials Project"}, "ground_state": {"method": "r²SCAN", "program": "dft", "energy_above_hull_meV_per_atom": 18}, "notes_on_the_results": {"notes": ["The cell didn't keep the structure that is given, since the atoms of one kind of site moved 0.20 Å together, so its values are those of a distorted form.", "The gap lies 0.2 eV above the line between the end members', which may come from a distortion that they weren't free to make, or from so small a cell's lack of the clusters that would narrow it.", "The bowing has no value, since the cell left the end members' symmetry. Taken as they stand, the gaps would give −2.46 eV.", "That figure is of the gap from X to Γ, which is 4.32 eV in Lu2Ti2O7 and 4.70 in Lu2Sn2O7.", "Among measured and predicted phases the hull is of Lu2Ti2O7 (P2_1) and Lu2Sn2O7 (Fd-3m), and lies 17 meV per atom below the end members in this structure, from which the mixing energy is taken.", "The structure is the supercell's average, in Lu2Ti2O7's symmetry, and the atoms lie up to 0.31 Å from its sites. A learned potential took the relaxation's first steps, and DFT finished it.", "The formation energy is relative to hcp Lu (ferromagnetic in r²SCAN, unlike the real metal; the moments lower that metal by about 25 meV per Lu atom), ω-Ti (lower in r²SCAN than its usual form), grey Sn and O₂ molecules."], "on_the_method": {"known_error": "In our tests on 35 oxides of early transition metals to which it gave over 4 eV, HSE06's gap was always wider than the measured one, mostly an edge of absorption, by 1.0 eV on average."}}, "run_times": {"this_property": ["r²SCAN single point (22 atoms, 4×4×4 k-mesh, spin-polarised): 3 s on one H100 GPU.", "r²SCAN single point (22 atoms, 6×6×6 k-mesh): 14 s on 4 vCPUs (Intel Xeon 6975P-C).", "r²SCAN relaxation (22 atoms, 4×4×4 k-mesh, 5 steps): 19 s on 4 vCPUs (Intel Xeon Platinum 8488C).", "r²SCAN single point with band energies, 2 runs (22 atoms, 4×4×4 k-mesh): 11 s (bands at 5 k-points) and 12 s (bands at 20 k-points) on 4 vCPUs.", "The learned potential PET-MAD, first guess at the structure, which DFT may not use (22 atoms): 17 s on 4 vCPUs (AMD EPYC).", "r²SCAN single point, 5 runs (22 atoms): from 11 s (5×5×5 k-mesh) to 23 s (40 k-points) on 4 vCPUs (Intel Xeon), summing to 95 s.", "r²SCAN relaxation, 3 runs (22 atoms): from 11 s (3×3×3 k-mesh, 2 steps) to 18 s (4×4×4 k-mesh, 4 steps) on 4 vCPUs (Intel Xeon), summing to 45 s.", "r²SCAN relaxation (110 atoms, 2×2×2 k-mesh, 9 steps): 3.2 min on 16 vCPUs (Intel Xeon).", "r²SCAN single point with band energies, 4 runs (22 atoms): from 10 s (5 k-points, bands at 3 k-points) to 19 s (4×4×4 k-mesh, bands at 20 k-points) on 4 vCPUs (Intel Xeon), summing to 53 s.", "r²SCAN single point with band energies (110 atoms, 1 k-point, bands at 16 k-points): 1.9 min on 16 vCPUs (Intel Xeon).", "The learned potential PET-MAD, relaxations of the shaken end members, with the choice of their supercell (110 atoms): 51 s on 4 vCPUs (Intel Xeon).", "HSE06 single point with band energies, 4 runs (22 atoms, bands at 3 k-points): from 25 s (3×3×3 k-mesh) to 59 s (5 k-points) on 16 vCPUs (Intel Xeon), summing to 2.8 min.", "icet and the learned potential PET-MAD, search for a special quasirandom structure, and its relaxation to start DFT from (110 atoms): 68 s on 4 vCPUs (AMD EPYC).", "r²SCAN+SOC single point with band energies, 2 runs (22 atoms, 5 k-points, bands at 3 k-points): 25 to 28 s each on 4 vCPUs (Intel Xeon).", "HSE06 single point with unfolded bands (110 atoms, 1 k-point, bands at 3 k-points): 39 min on 16 vCPUs (Intel Xeon).", "Together these used 13 vCPU-hours and 3 s of an H100.", "Its runs, timed or not, include those on its pure end members."]}}